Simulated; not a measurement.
{"formula": "Bi2W3O10(TeO3)2", "space_group": "C2/c", "property": "Bader charges", "method": {"name": "r²SCAN, with Bader's analysis of the density", "program": "our DFT code", "known_error": "In our tests on over 100 crystals, our DFT code's and VASP's mean charges of an element differed by 0.01 e in the median, and by about 0.3 e at most, in perchlorates, where our DFT code's match a calculation with all the electrons."}, "notes": ["Sites are numbered by element in the order of the structure's list, and are given only where an element's atoms differ by 0.05 e or more.", "A Bader charge is not an oxidation state: in a salt it's usually smaller, and in an alloy it also counts how the atoms share the space.", "Our own script averages the atoms' charges, and gives any maximum of the density on a bond between two like atoms of a non-metal or metalloid to those atoms.", "The values leave out spin–orbit coupling.", "The remaining notes are on the crystal's structure and ground state.", "With spin–orbit coupling a gap in r²SCAN is usually too narrow, so it needn't be nearer the real one than the gap without."], "caution": "The crystal's structure or ground state is in some doubt; see the notes after the results.", "structure": {"cell": {"a": 21.457, "b": 5.57, "c": 12.953, "beta": 124.2}, "sites": [["Bi", "8f", 0.2227, 0.1726, 0.3443], ["W", "4e", 0, 0.3605, 0.25], ["W", "8f", 0.1276, 0.145, 0.9646], ["Te", "8f", 0.0936, 0.303, 0.6555], ["O", "8f", 0.0436, 0.343, 0.8763], ["O", "8f", 0.0476, 0.1548, 0.3753], ["O", "8f", 0.0848, 0.4173, 0.2391], ["O", "8f", 0.1202, 0.111, 0.794], ["O", "8f", 0.1256, 0.0644, 0.0971], ["O", "8f", 0.1964, 0.3722, 0.0295], ["O", "8f", 0.1925, 0.3943, 0.7183], ["O", "8f", 0.1953, 0.1145, 0.4909]], "relaxed_in": "r²SCAN", "starting_structure": "a calculated one from the Materials Project"}, "values": {"mean_charges_e": {"Bi": 2.12, "W": 3.12, "Te": 2.44, "O": -1.15}, "charges_of_unlike_sites_e": {"O1": -1.18, "O2": -1.06, "O3": -1.19, "O4": -1.24, "O5": -1.1, "O6": -1.04, "O7": -1.23, "O8": -1.2}, "mean_basin_volumes_Å3": {"Bi": 17.1, "W": 9.0, "Te": 18.9, "O": 13.8}}, "ground_state": {"method": "r²SCAN", "program": "our DFT code", "energy_above_hull_meV_per_atom": 0, "magnetic_order": "none"}, "notes_on_the_results": {"notes": ["The remaining notes are on the crystal's structure and ground state.", "The ground state's band edges weren't searched for again with spin–orbit coupling, so its gap with that may be too wide.", "Without spin–orbit coupling, a wide gap in r²SCAN of an oxide of Bi is typically within about 10% of the measured edge of absorption."]}, "run_times": {"this_property": ["Our DFT code, r²SCAN single point with Bader charges (46 atoms, 81 k-points): 46 s on 16 vCPUs (AMD EPYC)."]}}